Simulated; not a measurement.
{"formula": "Li2MoO4", "space_group": "R-3", "property": "Seebeck coefficient against doping and temperature", "of": {"carriers": "holes"}, "method": {"name": "Boltzmann equation at a constant relaxation time, on HSE06's bands with spin–orbit coupling, as our own script fitted them to its levels and r²SCAN's", "program": "The DFT code and BoltzTraP2 26.3.1", "known_error": "In our only tests with gaps over 1 eV in r²SCAN, on three oxides and TiCoSb, whose gaps reach 2.2 eV, it fell short of all 14 measured coefficients, typically by a third."}, "notes": ["BoltzTraP2 interpolated the bands from 16 k-points that symmetry leaves distinct, and misses further points near the edges by about 4 meV.", "Each mass is that of one parabolic band with as many holes and the same conductivity or Seebeck coefficient.", "The values without an axis are for grains of all orientations side by side.", "While one sign of carrier conducts, the coefficient depends on how the relaxation time changes with energy, and not on its length. The second set of values has scattering in proportion to the density of states, which in doped crystals missed measurements by more, nearly always falling short, and sometimes had the wrong sign.", "Doping only moves the Fermi level in the static crystal's bands, which is crude at 10²¹ per cm³. Phonon drag and polarons are left out, and whether the crystal can be so doped or so heated isn't calculated.", "The remaining notes are on the crystal's structure and ground state.", "In a wide-gap oxide of Ti, V, Nb, Ta, Mo or W, the gap in r²SCAN is typically 0 to 15% below the measured edge of absorption, by our tests."], "caution": "Some of these results are doubtful; see the notes after them.", "structure": {"cell": {"a": 14.309, "c": 9.535}, "sites": [["Li", "18f", 0.0191, 0.2116, 0.4138], ["Li", "18f", 0.0231, 0.2139, 0.0849], ["Mo", "18f", 0.0194, 0.215, 0.7493], ["O", "18f", 0.0014, 0.3282, 0.7482], ["O", "18f", 0.0876, 0.2138, 0.5952], ["O", "18f", 0.0896, 0.2152, 0.9028], ["O", "18f", 0.0985, 0.2086, 0.2498]], "relaxed_in": "r²SCAN", "starting_structure": "a measured one from the Crystallography Open Database"}, "values": {"net_doping_per_cm3": [1e+18, 1e+19, 1e+20, 1e+21], "seebeck_coefficient_microvolt_per_K": {"300 K": [753, 555, 356, 155], "600 K": [797, 598, 400, 199], "900 K": [829, 631, 432, 233]}, "seebeck_coefficient_with_scattering_by_density_of_states_microvolt_per_K": {"300 K": [716, 518, 320, 127], "600 K": [779, 580, 382, 184], "900 K": [815, 616, 418, 219]}, "seebeck_coefficient_by_axis_microvolt_per_K": {"a": {"300 K": [724, 525, 327, 131], "600 K": [801, 603, 405, 210], "900 K": [848, 650, 452, 256]}, "c": {"300 K": [771, 572, 373, 167], "600 K": [794, 596, 397, 194], "900 K": [818, 620, 421, 220]}}, "conductivity_over_relaxation_time_1e18_per_ohm_m_s": {"300 K": [0.0025, 0.025, 0.24, 2.2], "600 K": [0.0014, 0.014, 0.14, 1.2], "900 K": [0.00089, 0.0089, 0.088, 0.81]}, "conductivity_over_relaxation_time_by_axis_1e18_per_ohm_m_s": {"a": {"300 K": [0.0014, 0.014, 0.13, 1.0], "600 K": [0.0007, 0.007, 0.069, 0.61], "900 K": [0.00048, 0.0048, 0.047, 0.44]}, "c": {"300 K": [0.0046, 0.046, 0.46, 4.4], "600 K": [0.0027, 0.027, 0.27, 2.5], "900 K": [0.0017, 0.017, 0.17, 1.6]}}, "fermi_level_below_the_valence_band_top_eV": {"300 K": [-0.18, -0.12, -0.06, 0.01], "600 K": [-0.41, -0.29, -0.17, -0.04], "900 K": [-0.65, -0.48, -0.3, -0.11]}, "conductivity_mass_in_electron_masses": {"300 K": [11, 11, 12, 13], "600 K": [20, 20, 21, 23], "900 K": [32, 32, 32, 35]}, "seebeck_mass_in_electron_masses": {"300 K": [7.5, 7.5, 7.4, 6.4], "600 K": [5.2, 5.2, 5.2, 4.8], "900 K": [4.5, 4.5, 4.5, 4.2]}, "highest_power_factor_over_relaxation_time_1e10_W_per_m_K2_s": {"300 K": 5.5, "600 K": 4.9, "900 K": 4.4}, "doping_at_that_power_factor_per_cm3": {"300 K": 7e+20, "600 K": 1e+21, "900 K": 1e+21}, "seebeck_coefficient_at_that_power_factor_microvolt_per_K": {"300 K": 193, "600 K": 199, "900 K": 233}, "gap_of_these_bands_eV": 5.94}, "ground_state": {"method": "r²SCAN", "program": "dft", "energy_above_hull_meV_per_atom": 0, "magnetic_order": "none"}, "notes_on_the_results": {"notes": ["The holes are so heavy that they may hop rather than move in bands, which the calculation assumes.", "The bands are r²SCAN's, corrected by a fit to HSE06's own levels at 18 k-points. Near the edges the fit misses a point that is left out of it by about 1 meV, on average.", "The bands have a gap of 5.94 eV, against a gap of 4.84 eV in r²SCAN with spin–orbit coupling.", "Within 0.3 eV of their top, the valence bands have maxima at Γ (one valley), at Γ (one valley, 0.04 eV lower), at Γ (one valley, 0.11 eV lower), at the zone-boundary point k = (0.5, 0, 0.5) (one valley, 0.12 eV lower) and further off at other points. Here k is in the reciprocal axes of the conventional cell. Valleys with a barrier of under 15 meV between them count as one.", "The highest power factor is sought among the dopings of 10¹⁷ to 10²¹ per cm³ that give the coefficient the carriers' own sign, and leave the Fermi level within 0.5 eV of the gap. At 600 and 900 K it is still rising at one of those limits."]}, "run_times": {"this_property": ["r²SCAN+SOC single point with band energies, 4 runs (42 atoms, 3×3×3 k-mesh): from 20 s (bands at 4 k-points) to 50 s (bands at 36 k-points) on 16 vCPUs (Intel Xeon), summing to 2.4 min.", "Gaussian-process model of a hybrid's correction to the bands, 3 runs: 1 s each on 4 vCPUs (Intel Xeon), summing to 3 s.", "HSE06+SOC single point with band energies, 3 runs (42 atoms, 2×2×2 k-mesh, light settings): from 2.3 min to 4.2 min (both of those: bands at 5 k-points) on 32 vCPUs (Intel Xeon), summing to 8.9 min.", "BoltzTraP2, band interpolation and Boltzmann transport (42 atoms, 43 bands, 16 irreducible k-points): 4 s on 4 vCPUs (Intel Xeon).", "BoltzTraP2, band interpolation and search for valleys (42 atoms, 43 bands, 16 irreducible k-points): 2 s on 4 vCPUs (Intel Xeon).", "Together these used 5.4 vCPU-hours."]}}